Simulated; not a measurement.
{"formula": "LaMgMnSnO6", "space_group": "Pc", "property": "refractive index and optical absorption", "method": {"name": "r²SCAN+U by independent particles, moved to HSE06's gap, without excitons, local fields, phonons or spin–orbit coupling", "program": "dft", "known_error": "We have no test on magnets, and in our tests on 54 other crystals with direct gaps over 1.2 eV, it missed the refractive index measured below the gap by 3% on average."}, "notes": ["In a magnet one shift for all transitions is crude, and those within an ion's own shell, which colour many such crystals, are missing. r²SCAN+U misplaces the f levels of La, so the transitions from or to them are unreliable.", "The onsets share the error of HSE06's gap. In our tests on 44 magnetic insulators of 3d metals, HSE06 missed the measured gap, mostly an edge of absorption, by 0.7 eV on average, and was usually too wide.", "Coordinates of k are in the reciprocal axes of the conventional cell.", "The remaining notes are on the crystal's structure and ground state.", "In our tests on oxides, the gap in r²SCAN with a U missed measured ones by 0.5 eV on average, and was about as often too wide as too narrow.", "r²SCAN+U can choose the wrong magnetic order, or give one to a crystal that really has none."], "structure": {"cell": {"a": 5.31, "b": 5.493, "c": 9.609, "beta": 121.31}, "sites": [["Mg", "2a", 0, 0.1896, 0], ["La", "2a", 0.4451, 0.289, 0.4916], ["Mn", "2a", 0.2043, 0.2499, 0.7429], ["Sn", "2a", 0.7152, 0.2496, 0.2429], ["O", "2a", 0.0621, 0.0136, 0.308], ["O", "2a", 0.3404, 0.458, 0.1854], ["O", "2a", 0.4063, 0.0249, 0.6757], ["O", "2a", 0.6342, 0.2848, 1.0127], ["O", "2a", 0.8585, 0.1894, 0.4822], ["O", "2a", 0.9869, 0.4414, 0.8184]], "relaxed_in": "r²SCAN+U (U = 1.7 eV on Mn)", "starting_structure": "a guess, made by putting other elements into a known structure and scaling its cell"}, "values": {"refractive_index_at_long_wavelengths": 2.04, "electronic_permittivity": 4.17, "refractive_index_at_589_nm": 2.1, "refractive_index_at_589_nm_by_polarisation": {"at 56° from c": 2.0, "along b": 2.14, "at 24° from a": 2.15}, "birefringence_at_long_wavelengths": 0.133, "birefringence_at_589_nm": 0.157, "abbe_number": 26, "onset_of_direct_absorption_at_1_per_μm_eV": 3.95, "onset_above_band_gap_eV": 0.95, "onset_of_direct_absorption_at_10_per_μm_eV": 4.27, "direct_absorption_at_589_nm_per_μm": 0, "efficiency_of_an_ideal_solar_cell_0.5_μm_thick_by_direct_absorption_percent": 1.1}, "ground_state": {"method": "r²SCAN+U", "program": "dft", "energy_above_hull_meV_per_atom": 127, "magnetic_order": "antiferromagnetic"}, "notes_on_the_results": {"notes": ["Every transition is moved up by 1.31 eV, which makes the least direct gap 3.00 eV, as in HSE06. That is also its band gap.", "The transition across r²SCAN+U's least direct gap, at the zone-boundary point k = (0.5, 0.5, −0.5), is forbidden or nearly so: its Kane energy 2|p|²/m is under 0.01 eV. No transition at that point up to 3.0 eV higher has a mean Kane energy of 1 eV.", "Direct absorption that is under 1 per μm, but can still matter in a thick piece, begins at the least direct gap of 3.00 eV.", "Some polarisation reaches 1 per μm at 3.93 eV, and at 4.15 eV all of them do, a spread of 0.22 eV. The first polarisation lies at 13° from a and the last at 57° from c, 77° apart.", "Up to 10 eV, the mean ε₂, smoothed, has peaks of 2.1 at 5.0 eV, 4.2 at 6.8 eV and 4.1 at 7.6 eV.", "Sunlight (AM1.5G) offers 1.9 mA/cm² above the band gap of 3.00 eV, of which a film 500 nm thick on a mirror, with no reflection at its front, absorbs 0.4. With only the radiative loss of a perfect absorber with that gap, a film's efficiency would be 1.1%."]}, "run_times": {"this_property": ["HSE06 single point with band energies (20 atoms, 36 k-points, bands at 6 k-points, spin-polarised): 99 s on 16 vCPUs (AMD EPYC).", "r²SCAN+U single point with independent-particle optics, 2 runs (20 atoms, 168 k-points, spin-polarised): 2.5 min (1 k-point for the optics, 62 empty bands) and 21 min (89 empty bands) on 16 vCPUs (AMD EPYC).", "Together these used 6.6 vCPU-hours."]}}